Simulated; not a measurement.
{"formula": "VFeCoBe", "space_group": "F-43m", "property": "effective masses", "method": {"name": "r²SCAN without spin–orbit coupling or phonons, as the bare bands' conductivity masses, averaged over each edge's carriers at 300 K", "program": "The DFT code and BoltzTraP2 26.3.1", "known_error": "We have no test on the edges of a gap that may lie between d levels, whose masses depend strongly on the functional."}, "notes": ["The distance to the next band is the least at one k-point, among the states within 0.1 eV of the edge.", "Spin–orbit coupling splits a degenerate valence top, and in our tests on nine cubic crystals made the holes' density-of-states mass 1.8 times lighter.", "Coordinates of k are in the reciprocal axes of the conventional cell.", "The remaining notes are on the crystal's structure and ground state.", "r²SCAN puts the magnetic metals Cr, Fe and Co too low in energy beside many of their compounds, so one that has been made can seem unstable, most of all where that element is among its competing phases.", "In an intermetallic compound, boride, carbide or silicide of a transition metal, the gap in r²SCAN can be too wide as well as too narrow."], "caution": "Some of these results are doubtful; see the notes after them.", "values": {"electron_mass_mₑ": 1.1, "electron_density_of_states_mass_mₑ": 7.2, "effective_density_of_conduction_states_at_300_K_per_cm3": 4.8e+20, "conduction_bottom_at": "near k = (0.67, 0, 0)", "distance_to_the_next_conduction_band_eV": 0.0, "hole_mass_mₑ": 0.45, "hole_density_of_states_mass_mₑ": 1.1, "effective_density_of_valence_states_at_300_K_per_cm3": 3e+19, "valence_top_at": "Γ", "distance_to_the_next_valence_band_eV": 0.0}, "structure": {"cell": {"a": 5.436}, "sites": [["V", "4a", 0, 0, 0], ["Fe", "4c", 0.25, 0.25, 0.25], ["Co", "4d", 0.75, 0.75, 0.75], ["Be", "4b", 0.5, 0.5, 0.5]], "relaxed_in": "r²SCAN", "starting_structure": "a calculated one from the Alexandria database"}, "ground_state": {"method": "r²SCAN", "program": "dft", "energy_above_hull_meV_per_atom": 41, "magnetic_order": "none"}, "notes_on_the_results": {"notes": ["Three bands meet at the valence top, to within 5 meV.", "HSE06 puts the conduction bottom at X, so the electrons' masses may differ from these.", "HSE06 puts the valence top at X, so the holes' masses may differ from these.", "The gap of these bands, 0.22 eV, is well under HSE06's with spin–orbit coupling, 1.16, but HSE06 can overstate the gaps of such compounds, so either may be the nearer."]}, "run_times": {"this_property": ["r²SCAN single point with band energies, 7 runs (4 atoms, 8×8×8 k-mesh): from 5 s (bands at 1 k-point) to 13 s (bands at 320 k-points) on 4 vCPUs (Intel Xeon), summing to 63 s.", "BoltzTraP2, band interpolation and Boltzmann transport (4 atoms, 6 bands, 635 irreducible k-points): 61 s on 4 vCPUs (AMD EPYC).", "Together these used 8.3 vCPU-minutes."]}}